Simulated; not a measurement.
{"formula": "BiSb2Te3", "space_group": "P-3m1", "property": "Raman spectrum", "method": {"name": "harmonic modes at Γ, from force constants by displacements in r²SCAN+rVV10", "program": "The DFT code, with our own scripts for the modes and their symmetries", "known_error": "In our tests on 8 metals, half of 23 measured Raman lines were met within 2.1%, but three were 13 to 15% off."}, "notes": ["Only a few kinds of bond are examined in naming a mode's motion, so it may also stretch others.", "The lines' areas aren't calculated.", "The k-points can move a metal's low modes far: in our tests a denser mesh raised one by half in one metal, and made a large imaginary one real in another.", "The vibrations are calculated without spin–orbit coupling, which can shift them with such heavy atoms."], "caution": "Some of these results are doubtful; see the notes after them.", "values": {"lines_allowed_by_symmetry": 12, "strongest_line_cm-1": null, "strongest_line_percent_of_area": null, "strongest_line_efficiency_1e-9_per_cm_per_sr": null, "total_efficiency_1e-9_per_cm_per_sr": null, "lines": [{"frequency_cm-1": 16, "symmetry": "Eg", "kinetic_energy_and_motion": "Te 42%, Bi 36%, Sb 22%"}, {"frequency_cm-1": 23, "symmetry": "A1g", "kinetic_energy_and_motion": "Te 53%, Bi 29%, Sb 18%"}, {"frequency_cm-1": 42, "symmetry": "Eg", "kinetic_energy_and_motion": "Te 37%, Sb 32%, Bi 31%"}, {"frequency_cm-1": 63, "symmetry": "A1g", "kinetic_energy_and_motion": "Te 56%, Bi 25%, Sb 19%"}, {"frequency_cm-1": 83, "symmetry": "Eg", "kinetic_energy_and_motion": "Te 67%, Bi 17%, Sb 16%; stretches Sb–Te"}, {"frequency_cm-1": 103, "symmetry": "Eg", "kinetic_energy_and_motion": "Te 91%"}, {"frequency_cm-1": 110, "symmetry": "Eg", "kinetic_energy_and_motion": "Te 63%, Sb 25%; stretches Sb–Te"}, {"frequency_cm-1": 116, "symmetry": "A1g", "kinetic_energy_and_motion": "Te 100%"}, {"frequency_cm-1": 146, "symmetry": "A1g", "kinetic_energy_and_motion": "Te 54%, Bi 46%"}, {"frequency_cm-1": 150, "symmetry": "Eg", "kinetic_energy_and_motion": "Sb 100%; stretches Sb–Sb"}, {"frequency_cm-1": 164, "symmetry": "A1g", "kinetic_energy_and_motion": "Sb 64%, Te 35%; stretches Sb–Te"}, {"frequency_cm-1": 176, "symmetry": "A1g", "kinetic_energy_and_motion": "Sb 98%; stretches Sb–Sb and Sb–Te"}], "optical_modes_by_where_symmetry_allows_them": {"Raman": "6A1g + 6Eg", "infrared": "5A2u + 5Eu"}}, "structure": {"cell": {"a": 4.34, "c": 24.476}, "sites": [["Bi", "2c", 0, 0, 0.1322], ["Sb", "2d", "1/3", "2/3", 0.2963], ["Sb", "2d", "1/3", "2/3", 0.5309], ["Te", "2c", 0, 0, 0.3647], ["Te", "2d", "1/3", "2/3", 0.061], ["Te", "2d", "1/3", "2/3", 0.7833]], "relaxed_in": "r²SCAN+rVV10", "starting_structure": "a calculated one from the Open Quantum Materials Database"}, "ground_state": {"method": "r²SCAN+rVV10", "program": "dft", "energy_above_hull_meV_per_atom": 7, "magnetic_order": "none"}, "notes_on_the_results": {"notes": ["In r²SCAN+rVV10 the crystal has no gap, so any laser would be in resonance.", "The lowest frequency is too near zero to tell whether the crystal would distort, since for such a vibration a real one under 20 cm⁻¹ can't be told from an imaginary one.", "A separate calculation of its harmonic spectrum, by frozen waves, found no imaginary mode at its own wavevectors.", "The remaining notes are on the crystal's structure and ground state.", "The ground state's bands, in r²SCAN+rVV10, touch or overlap only slightly, and that functional can close a real gap.", "Spin–orbit coupling takes the ground state's density of states at the Fermi level from 0.01 to 0.07 per eV per atom."]}, "run_times": {"this_property": ["r²SCAN+rVV10 finite-difference Γ-point phonons with their ground state (12 atoms, 288 k-points): 9.1 min on 16 vCPUs (AMD EPYC)."]}}